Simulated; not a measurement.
{"formula": "FeCuSb", "space_group": "P4/nmm", "property": "magnetic moments under pressure", "method": {"name": "r²SCAN, from cells of slightly less and more volume with the shape and atoms relaxed, at 0 K", "program": "dft", "known_error": "In our tests of r²SCAN on three strongly magnetic metals, the net moment's fall with pressure was within 12% of the measured one in two of them, but three times too small in YFe₂, and in 29 crystals whose d ln m/d ln V was 1 or more, another meta-GGA found no magnetic order in half, and typically differed by a factor of two in the rest."}, "notes": ["The values leave out spin–orbit coupling.", "The remaining notes are on the crystal's structure and ground state.", "r²SCAN puts the magnetic metals Cr, Fe and Co too low in energy beside many of their compounds, so one that has been made can seem unstable, most of all where that element is among its competing phases.", "In square sheets of Fe in tetrahedra, r²SCAN gives moments that are too large, and often a gap. Real crystals with such sheets are mostly metals, with smaller moments or, as in FeSe and LiFeAs, no magnetic order.", "r²SCAN can give a metal moments that are too large, or that the real one lacks, and can choose the wrong order."], "structure": {"origin_choice": 2, "cell": {"a": 3.874, "c": 6.372}, "sites": [["Fe", "2a", 0.75, 0.25, 0], ["Cu", "2c", 0.25, 0.25, 0.2771], ["Sb", "2c", 0.25, 0.25, 0.6965]], "relaxed_in": "r²SCAN", "starting_structure": "a calculated one from the Materials Cloud three-dimensional crystals database, as copied in the data set Massive Atomic Diversity"}, "values": {"log_moment_slope_with_log_volume": 0.58, "hydrostatic_bulk_modulus_GPa": 106}, "ground_state": {"method": "r²SCAN", "program": "dft", "energy_above_hull_meV_per_atom": 45, "magnetic_order": "ferromagnetic"}, "notes_on_the_results": {"notes": ["With 2% less and more volume (steps of 0.02 in ln V), and the shape and atoms relaxed, in the same magnetic order, the pressure changes by +2.24 and −2.02 GPa, which is a bulk modulus of 106 GPa. Each 1% of volume changes a by 0.33% and c by 0.34%.", "The integral of the spin density's size, which is 1.05 μB per atom, changes by −1.19% when squeezed and by +1.15% when stretched, so d ln m/d ln V is 0.58. The net moment changes by −0.020 and +0.020 μB per formula unit."]}, "run_times": {"this_property": ["r²SCAN relaxation in a fixed cell, 5 runs (6 atoms, 968 k-points, spin-polarised): from 10 s (1 step) to 23 s (3 steps) on 16 vCPUs, summing to 78 s."]}}